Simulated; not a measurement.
{"formula": "BaHfN2", "space_group": "I-42d", "property": "relaxed structure and formation energy", "method": {"name": "r²SCAN", "program": "dft", "known_error": "On compounds other than oxides and halides in our tests, it missed measured formation enthalpies by 0.06 eV per atom and volumes by 1.6% on average. Its competing phases and elements may have used any of our builds. Put on one zero, their energies agreed within 0.13 meV per atom in nine of ten, but about one magnetic run in fifty ended in another state."}, "notes": ["A learned potential took the relaxation's first steps, and DFT finished it. No distortion of lower symmetry was looked for, except any that an order of spins or orbitals brings, so the crystal may be unstable against one.", "The values with spin–orbit coupling rest on a further run, with no atom moved. All the others leave it out.", "The hull is built from a list of measured and predicted phases of these elements, in the same method. Most of those were relaxed by a learned potential and then loosely by DFT, which in a few left the potential's cell as it was.", "In our tests the cohesive energies of 22 transition metals missed by 0.4 eV per atom on average, and a compound carries its elements' errors in proportion.", "The formation energy is relative to bcc Ba, hcp Hf and N₂ molecules.", "The gap in r²SCAN is typically 20 to 30% too narrow, by our tests."], "structure": {"cell": {"a": 5.957, "c": 8.632}, "sites": [["Ba", "4a", 0, 0, 0], ["Hf", "4b", 0, 0, 0.5], ["N", "8d", 0.3466, 0.25, 0.125]], "relaxed_in": "r²SCAN", "before_relaxation": {"source": "a calculated one from the Alexandria database", "space_group": "I-42d", "cell": {"a": 5.985, "c": 8.768}, "sites": [["Ba", "4a", 0, 0, 0], ["Hf", "4b", 0, 0, 0.5], ["N", "8d", 0.3481, 0.25, 0.125]]}}, "values": {"formation_energy_eV_per_atom": -1.508, "energy_above_hull_meV_per_atom": 68, "cohesive_energy_eV_per_atom": 6.0, "band_gap_eV": 2.66, "gap_is_direct": false, "least_direct_gap_eV": 2.68, "density_g_per_cm3": 7.46, "volume_Å3_per_atom": 19.14, "magnetic_order": "none", "formation_energy_with_spin_orbit_eV_per_atom": -1.508, "band_gap_with_spin_orbit_eV": 2.59, "least_direct_gap_with_spin_orbit_eV": 2.62, "dimensions_of_bonding": 3, "is_polar": false, "nearest_neighbours_Å": {"Hf–N": 2.05, "Ba–N": 2.76}, "neighbours": {"Ba": "4 N at 2.76 Å [BaN₄, with angles of 99 and 134°; 4 more N at 3.68 Å]", "Hf": "4 N at 2.05 Å, 4 Ba at 3.68 Å and 4 Hf at 3.68 Å [HfN₄ tetrahedron, angles 106 to 117°]", "N": "2 Hf at 2.05 Å (127° apart) and 2 Ba at 2.76 Å"}, "shortest_distances_of_other_pairs_Å": {"Ba–Ba": 3.68}, "lowest_mixture_of_other_formulas": [{"formula": "Ba5Hf2N6", "space_group": "P-1", "share_of_atoms": 0.542, "formation_energy_eV_per_atom": -1.216, "structure_is_by_analogy": true}, {"formula": "BaHf4N6", "space_group": "Cmcm", "share_of_atoms": 0.458, "formation_energy_eV_per_atom": -1.749, "structure_is_from": "Alexandria"}], "energy_above_that_mixture_meV_per_atom": -47}, "measured": ["Measured on BaHfN2 (P4/nmm): band gap 2.17 eV (polycrystal, optical absorption edge).", "Measured on BaHfN2 (P4/nmm): smallest direct gap 2.18 eV (298 K, diffuse reflectance)."], "notes_on_the_results": {"notes": ["Through its 4 N, Ba shares corners with 4 Ba (Ba–N–Ba 83°) and 8 Hf. Through its 4 N, Hf shares corners with 8 Ba and 4 Hf (Hf–N–Hf 127°).", "The crystal lies 68 meV per atom above another structure of this formula, one from the Materials Project in space group P4/nmm. That structure has a formation energy of −1.575 eV per atom and 17.9 Å³ per atom, and is listed with 8 atoms in its primitive cell. On its own mesh of k-points, that structure's gap is 1.7 eV in r²SCAN. The Materials Project or the COD lists a sample in that space group.", "No moments survive from a start with parallel spins.", "The band gap is indirect, from Γ to a point near k = (0.26, 0, 0.98). The least direct gap lies at Γ. Here k is in the reciprocal axes of the conventional cell."]}, "run_times": {"relaxation_and_ground_state": ["The learned potential PET-MAD, first guess at the structure, which DFT may not use (8 atoms): 12 s on 4 vCPUs (AMD EPYC).", "r²SCAN single point, 3 runs (8 atoms): from 7 s (75 k-points) to 12 s (245 k-points) on 4 vCPUs (AMD EPYC), summing to 30 s.", "r²SCAN relaxation (8 atoms, 75 k-points, 6 steps): 13 s on 4 vCPUs (AMD EPYC).", "r²SCAN single point with band energies, 3 runs (8 atoms, 75 k-points): from 9 s (bands at 11 k-points) to 18 s (bands at 59 k-points) on 4 vCPUs (AMD EPYC), summing to 37 s.", "r²SCAN+SOC single point with band energies (8 atoms, 75 k-points, bands at 9 k-points): 22 s on 4 vCPUs (AMD EPYC).", "Together these used 7.6 vCPU-minutes."]}}